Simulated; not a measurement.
{"formula": "Sc6IrSb2", "space_group": "P-62m", "property": "a calculation that gave no result", "of": {"calculation": "magnetocrystalline anisotropy", "settings": {"functional": "r2SCAN", "self-consistent": false}}, "method": {"name": "magnetocrystalline anisotropy, for the crystal as relaxed in r²SCAN", "program": "dft"}, "caution": "The crystal's structure or ground state is in some doubt; see the notes after the results.", "structure": {"cell": {"a": 7.682, "c": 3.946}, "sites": [["Sc", "3f", 0.3928, 0, 0], ["Sc", "3g", 0.7611, 0, 0.5], ["Ir", "1a", 0, 0, 0], ["Sb", "2d", "1/3", "2/3", 0.5]], "relaxed_in": "r²SCAN", "starting_structure": "a calculated one, made by putting other elements into a structure from the Materials Project or the Crystallography Open Database and relaxing it with the learned potential PET-OMat"}, "ground_state": {"method": "r²SCAN", "program": "dft", "energy_above_hull_meV_per_atom": 5, "magnetic_order": "ferromagnetic", "kind_of_order_is_decided_in_this_method": false}, "notes_on_the_results": {"notes": ["The anisotropy is not settled, since the spins' response to spin–orbit coupling could not be solved.", "The remaining notes are on the crystal's structure and ground state.", "The magnetic order is undecided, since the lowest states are too close to rank with confidence. DFT often gives a metal weak moments that the real one lacks, so this one's may not be real."]}, "run_times": {"this_calculation": ["r²SCAN single point with force-theorem magnetic anisotropy, stopped by an error (9 atoms, 250 k-points, spin-polarised): 63 s on 16 vCPUs (AMD EPYC)."]}}